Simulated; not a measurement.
{"formula": "TbPO4", "space_group": "P2_1/c", "property": "refractive index and optical absorption", "method": {"name": "r²SCAN by independent particles, moved to HSE06's gap, without excitons, local fields, phonons or spin–orbit coupling", "program": "our DFT code", "known_error": "We have no test with 4f electrons held in the core, and in our tests on 54 other crystals with direct gaps over 1.2 eV, it missed the refractive index measured below the gap by 3% on average."}, "notes": ["The 4f electrons of Tb are held in the core, so every transition from or to them is missing, and the real crystal can absorb light below these onsets.", "The onsets share the error of HSE06's gap. In our tests on 19 crystals other than halides to which it gave over 6 eV, HSE06 missed the measured gap, mostly an edge of absorption, by 0.65 eV on average, and was usually too narrow.", "The remaining notes are on the crystal's structure and ground state.", "A real form can lie above another if it is made at high pressure or temperature. DFT can also misrank two forms, as r²SCAN puts rutile above anatase, and hcp Co above bcc.", "Tb is calculated as trivalent, with its 4f electrons held in the core, so their moment and levels are left out. Its PAW file is pslibrary's, regenerated with an added f projector that was set by agreement with VASP.", "Tb's filled 4f level can really lie above the anions' bands, and narrow the gap greatly.", "The gap in r²SCAN is usually too narrow, unless a real 4f level lies inside it."], "values": {"refractive_index_at_long_wavelengths": 1.78, "electronic_permittivity": 3.16, "refractive_index_at_589_nm": 1.79, "refractive_index_at_589_nm_by_polarisation": {"along b": 1.77, "perpendicular to the ab plane": 1.78, "along a": 1.82}, "birefringence_at_long_wavelengths": 0.048, "birefringence_at_589_nm": 0.05, "abbe_number": 71, "onset_of_direct_absorption_at_1_per_μm_eV": 8.0, "onset_above_band_gap_eV": 0.23, "onset_of_direct_absorption_at_10_per_μm_eV": 8.28, "direct_absorption_at_589_nm_per_μm": 0, "efficiency_of_an_ideal_solar_cell_0.5_μm_thick_by_direct_absorption_percent": 0.0}, "measured": ["Measured on TbPO4 (I41/amd): refractive index 1.677 (at 589 nm, in the basal plane).", "Measured on TbPO4 (I41/amd): refractive index 1.866 (at 589 nm, along c)."], "structure": {"cell": {"a": 6.286, "b": 6.796, "c": 7.929, "beta": 126.08}, "sites": [["Tb", "4e", 0.1871, 0.1533, 0.282], ["P", "4e", 0.3111, 0.6607, 0.1982], ["O", "4e", 0.1196, 0.6626, 0.6154], ["O", "4e", 0.1826, 0.5016, 0.2487], ["O", "4e", 0.344, 0.6001, 0.0279], ["O", "4e", 0.4056, 0.2092, 0.1188]], "relaxed_in": "r²SCAN", "starting_structure": "a calculated one from the Materials Project"}, "ground_state": {"method": "r²SCAN", "program": "our DFT code", "energy_above_hull_meV_per_atom": 29, "magnetic_order_without_4f_moments": "none"}, "notes_on_the_results": {"notes": ["Every transition is moved up by 1.17 eV, which makes the least direct gap 7.80 eV, as in HSE06. The band gap in HSE06 is 7.77 eV, and without phonons nothing is absorbed between the two.", "The transition across r²SCAN's least direct gap, at Γ, is weak: its Kane energy 2|p|²/m is 0.20 eV, as a mean over polarisations. The first transition at that point whose mean Kane energy is 1 eV or more lies 1.10 eV higher.", "Some polarisation reaches 1 per μm at 7.89 eV, and at 8.04 eV all of them do, a spread of 0.15 eV. The first polarisation lies along b and the last at 8° from c, 90° apart.", "Up to 15 eV, the mean ε₂, smoothed by 0.1 eV, has a peak of 4.8 at 10.6 eV.", "The remaining notes are on the crystal's structure and ground state.", "The crystal lies 29 meV per atom above another structure of this formula, a measured one (COD 9001655) in space group I4_1/amd."]}, "run_times": {"this_property": ["Our DFT code, HSE06 single point with band energies (24 atoms, 3×3×3 k-mesh, bands at 8 k-points): 1.9 min on 16 vCPUs (AMD EPYC 9R45).", "Our DFT code, r²SCAN single point with independent-particle optics (24 atoms, 60 k-points, 172 bands, k·p interpolation between the k-points): 96 s on 4 vCPUs (AMD EPYC).", "Our DFT code, r²SCAN single point with independent-particle optics (24 atoms, 60 k-points, 1 k-point for the optics, 69 empty bands): 31 s on 4 vCPUs (AMD EPYC).", "Together these used 38 vCPU-minutes."]}}